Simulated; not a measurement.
{"formula": "Ca3UO6", "space_group": "P2_1/c", "property": "lattice thermal conductivity", "of": {"temperature_K": 300}, "method": {"name": "the phonons' Boltzmann equation by relaxation times, with three-phonon and isotope scattering, and wave-like tunnelling between branches, on forces from r²SCAN", "program": "The DFT code and phono3py 4.13, with our own scripts for the force constants", "known_error": "In our tests near 300 K, some in PBEsol, crystals that were too anharmonic for this method or had imaginary modes came out at 0.3 to 4 times the measured value."}, "notes": ["The crystal is taken as perfectly ordered, and any mixing of its elements on one kind of site, as in a solid solution, would usually lower the conductivity, and greatly if their masses differ widely.", "An element's sites are numbered in the order in which the structure lists them.", "Wavevectors q are in the reciprocal axes of the conventional cell.", "The vibrations are calculated without spin–orbit coupling, which can shift them with such heavy atoms.", "The remaining notes are on the crystal's structure and ground state.", "A real form can lie above another if it is made at high pressure or temperature. DFT can also misrank two forms, as r²SCAN puts rutile above anatase, and hcp Co above bcc.", "Where empty 5f levels set the gap, that in r²SCAN can be far narrower than a hybrid functional's, and we haven't tested it against measurement.", "With spin–orbit coupling a gap in r²SCAN is usually too narrow, so it needn't be nearer the real one than the gap without."], "caution": "Some of these results are doubtful; see the notes after them.", "values": {"conductivity_W_per_m_K": null}, "structure": {"cell": {"a": 5.713, "b": 5.954, "c": 10.013, "beta": 123.97}, "sites": [["Ca", "2a", 0, 0, 0], ["Ca", "4e", 0.224, 0.0541, 0.7409], ["U", "2d", 0.5, 0, 0.5], ["O", "4e", 0.1482, 0.1786, 0.4444], ["O", "4e", 0.2398, 0.7145, 0.4172], ["O", "4e", 0.3979, 0.0705, 0.2677]], "relaxed_in": "r²SCAN", "starting_structure": "a calculated one from the Materials Project"}, "ground_state": {"method": "r²SCAN", "program": "dft", "energy_above_hull_meV_per_atom": 25, "magnetic_order": "none"}, "notes_on_the_results": {"notes": ["The conductivity isn't settled, since the fitted force constants give imaginary phonons, among them one of 25i cm⁻¹ at q = (1/2, 0, 0) (in the Brillouin zone of P2_1/c), with 65% of its kinetic energy on O (50% on O1) and 35% on Ca (29% on Ca2), so the crystal may be unstable at 0 K in this method, though the error from the fit or the k-points can be as large in a soft mode.", "With the imaginary modes simply left out, phono3py gives 2.1 W/(m K) at 300 K, as a mean over directions, with principal values from 2.1 to 2.2. That is by relaxation times and tunnelling, and without four-phonon scattering. It may be far off, and counts as no value. In our test in DFT, five real crystals with modes of up to 110i cm⁻¹ came out at 0.3 to 1.9 times their measured conductivities.", "In its harmonic spectrum, by frozen waves, a mode at Γ or on the zone's boundary is too soft, beside the calculation's noise, to be sure of its frequency or that it's real.", "The remaining notes are on the crystal's structure and ground state.", "The crystal lies 25 meV per atom above another structure of this formula, one from the Materials Project in space group R-3."]}, "run_times": {"this_property": ["Drawing of randomly displaced supercells: 2 s on 4 vCPUs (AMD EPYC).", "r²SCAN single point, 68 runs: from 9 s (60 atoms, 2×2×2 k-mesh) to 28 s (100 atoms, 6 k-points) on 16 vCPUs, summing to 17 min.", "r²SCAN single point, 6 runs: from 21 s (60 atoms, 4 k-points) to 25 s (80 atoms, 2 k-points) on 4 vCPUs, summing to 2.3 min.", "r²SCAN DFPT permittivity and Born charges with their ground state (20 atoms, 60 k-points, 96-point k-mesh for the field's response in a reduced basis): 2.8 min on 16 vCPUs (AMD EPYC).", "phono3py, harmonic phonons, after a fit of force constants to given forces (20 atoms, 315 q-points): 3.0 min on 16 vCPUs (AMD EPYC).", "phono3py, phonon Boltzmann transport by relaxation times with three-phonon scattering, after a fit of force constants to given forces (20 atoms, 315 q-points): 7.0 min on 16 vCPUs (AMD EPYC).", "Together these used 8.1 vCPU-hours."]}}